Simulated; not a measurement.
{"formula": "Ba2InTaS6", "space_group": "P2_1/c", "property": "electric field gradients and quadrupole couplings", "method": {"name": "r²SCAN+rVV10", "program": "dft", "known_error": "In our tests on 74 crystals, 83 quadrupole couplings of various elements lay typically 10% from the measured ones, and within 25% four times in five, though small ones can be far off."}, "notes": ["The gradients are for atoms at rest. Vzz is the tensor's principal value of largest size. A coupling is the size of eQVzz/h, for the isotope's tabulated quadrupole moment Q (Stone, IAEA, INDC(NDS)-0833, 2021). A site's number counts its element's sites in the structure's order.", "Spin–orbit coupling is left out, which can move the gradients at and beside In and Ta. In our tests it moved some heavy elements' by next to nothing, and Bi's in Bi₂Se₃ by over half.", "The remaining notes are on the crystal's structure and ground state.", "The gap in r²SCAN+rVV10 is typically 20 to 30% too narrow, by our tests."], "caution": "Some of these results are doubtful; see the notes after them.", "values": {"sites": {"Ba": {"Vzz_1e21_V_per_m2": 4.55, "asymmetry": 0.86, "isotope": "137Ba", "quadrupole_coupling_size_MHz": 26.0, "highest_NQR_line_MHz": 14.5}, "In": {"Vzz_1e21_V_per_m2": -1.54, "asymmetry": 0.4, "Vzz_axis": "towards a neighbouring S", "isotope": "115In", "quadrupole_coupling_size_MHz": 28.7, "highest_NQR_line_MHz": 4.73}, "Ta": {"Vzz_1e21_V_per_m2": 3.58, "asymmetry": 0.22, "isotope": "181Ta", "quadrupole_coupling_size_MHz": 274, "highest_NQR_line_MHz": 58.5}, "S1": {"Vzz_1e21_V_per_m2": 7.02, "asymmetry": 0.05, "isotope": "33S", "quadrupole_coupling_size_MHz": 11.8, "highest_NQR_line_MHz": 5.89}, "S2": {"Vzz_1e21_V_per_m2": 7.02, "asymmetry": 0.23, "isotope": "33S", "quadrupole_coupling_size_MHz": 11.8, "highest_NQR_line_MHz": 5.94}, "S3": {"Vzz_1e21_V_per_m2": 7.74, "asymmetry": 0.18, "isotope": "33S", "quadrupole_coupling_size_MHz": 13.0, "highest_NQR_line_MHz": 6.53}}}, "structure": {"cell": {"a": 6.936, "b": 7.019, "c": 12.107, "beta": 124.91}, "sites": [["Ba", "4e", 0.2619, 0.0559, 0.749], ["In", "2a", 0, 0, 0], ["Ta", "2d", 0.5, 0, 0.5], ["S", "4e", 0.1921, -0.0018, 0.2591], ["S", "4e", 0.2512, 0.699, 0.0353], ["S", "4e", 0.3359, 0.2128, 0.0335]], "relaxed_in": "r²SCAN+rVV10", "starting_structure": "a calculated one from the Alexandria database"}, "ground_state": {"method": "r²SCAN+rVV10", "program": "dft", "energy_above_hull_meV_per_atom": 69, "magnetic_order": "none"}, "notes_on_the_results": {"notes": ["By Löwdin's projections, In's p orbital along the axis of Vzz holds 0.53 electrons, and the two across it 0.53 each on average. These counts move charge from anions to cations, so they compare only between sites with like neighbours, and to about 0.03 electron. In our tests an imbalance of under 0.2 electron followed the gradient poorly.", "Where the asymmetry is near 1, Vzz's sign and axis say little."]}, "run_times": {"this_property": ["r²SCAN+rVV10 single point with electric field gradients (20 atoms, 90 k-points): 15 s on 16 vCPUs (AMD EPYC).", "r²SCAN+rVV10 single point (20 atoms, 90 k-points): 23 s on 16 vCPUs (AMD EPYC).", "Together these used 10 vCPU-minutes."]}}